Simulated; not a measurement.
{"formula": "K6MnTe4", "space_group": "P6_3mc", "property": "piezoelectric response", "method": {"name": "r²SCAN+rVV10, from the Berry phases and stresses of strained cells, the Born charges and the vibrations at Γ, at 0 K, with those charges from Berry phases, and with the electronic permittivity in HSE06, in its magnetic order", "program": "dft", "known_error": "In our tests of r²SCAN on three crystals like wurtzite, d₃₃ was 2 to 20% from the measured one, and a soft crystal's coefficients, or those whose electrons' and atoms' parts largely cancel, can be much further off; none of those tests was on a magnet."}, "notes": ["Perturbation theory here doesn't take r²SCAN with spin, so the electronic permittivity, on which k² and g rest in part, is HSE06's. In our tests HSE06's electronic permittivity was 5% below the measured one in MnO, and 7 to 25% below PBEsol+U's in four oxides.", "The coefficients are the independent ones of one domain, in Voigt's notation, with x along a and y in the plane of a and b. e is for a held strain, and d for a free crystal. Both change sign in the inverted crystal.", "The values leave out spin–orbit coupling.", "The remaining notes are on the crystal's structure and ground state.", "Without a U, the gap in r²SCAN+rVV10 of a compound with moments on an open d shell can be several times too narrow.", "r²SCAN+rVV10 can choose the wrong magnetic order, or give one to a crystal that really has none."], "structure": {"cell": {"a": 10.932, "c": 8.241}, "sites": [["K", "6c", 0.1481, 0.8519, 0], ["K", "6c", 0.4767, 0.5233, 0.3123], ["Mn", "2b", "1/3", "2/3", 0.6938], ["Te", "2b", "1/3", "2/3", 0.0299], ["Te", "6c", 0.194, 0.806, 0.5916]], "relaxed_in": "r²SCAN+rVV10", "starting_structure": "a measured one from the Crystallography Open Database"}, "values": {"largest_longitudinal_e_C_per_m2": 0.4, "largest_longitudinal_d_pC_per_N": 46.5, "largest_shear_d_pC_per_N": 48.3, "size_of_hydrostatic_d_pC_per_N": 15.5, "largest_longitudinal_g_mV_m_per_N": 542, "largest_thickness_coupling_k2_percent": 13.0, "largest_shear_thickness_coupling_k2_percent": 15.4, "largest_clamped_film_e31f_C_per_m2": 0.43, "largest_harvesting_figure_GPa": 2.6, "e_C_per_m2": {"e15": 0.02, "e31": 0.13, "e33": -0.4}, "d_pC_per_N": {"d15": 2.7, "d31": 15.5, "d33": -46.5}, "elastic_constants_GPa": {"C11": 33.4, "C12": 14.4, "C13": 13.1, "C33": 17.5, "C44": 9.0}}, "ground_state": {"method": "r²SCAN+rVV10", "program": "dft", "energy_above_hull_meV_per_atom": 0, "magnetic_order": "antiferromagnetic"}, "notes_on_the_results": {"notes": ["The longitudinal e is largest in size along c, at −0.40 C/m². Of that, −0.12 comes from the electrons with the atoms held, and −0.28 from the atoms' shifts, to which the vibration at 82 cm⁻¹ (70% K and 30% Te, by kinetic energy) gives −0.30.", "A plate's most nearly longitudinal thickness vibration has a coupling k² of up to 13.0%, with the plate's normal along c. Along it, the static permittivity with the cell held is 7.1, and the stiffness against stretching is 17 GPa. A shear thickness vibration's k² is up to 15.4%, with the normal along any direction 32° from c. Its motion is along (x, y, z) = (0.72, 0.00, −0.70) if the normal lies between x and z, with an e of 0.25 C/m² in size and a stiffness at zero field of 5.5 GPa. The static permittivity along that normal is 6.9.", "In a film that its substrate holds in the plane, the transverse coefficient e₃₁,f, which is the charge on its faces for a stretch in the plane, is up to 0.43 C/m² in size, with the film's normal along c. With that normal, e₃₁,f is +0.43 C/m² for any stretch in the plane. Of the +0.43, +0.13 comes from the electrons with the atoms held, and +0.30 from the atoms' shifts, to which the vibration at 82 cm⁻¹ (70% K and 30% Te, by kinetic energy) gives +0.32. The harvesting figure e₃₁,f²/ε is up to 2.6 GPa, with the normal along c, where the film's relative permittivity is 8.2.", "In size, the largest longitudinal d is 46.5 pC/N, along c. The largest voltage coefficient g of a plate with electrodes on its faces, which is d over the free crystal's permittivity, both along its normal, is 542 mV m/N, along c. The largest shear coefficient of any cut is 48.3 pC/N in size, with the field along any direction 35° from c, and the shear in a plane that contains the field. The hydrostatic coefficient, which is the polarisation that an equal pressure on all sides gives, is 15.5 pC/N in size. For a field along the polar axis, in whichever sense gives the larger result, the least of the three principal strain coefficients is −15.5 pC/N.", "For comparison, the crystal was relaxed again and calculated wholly in PBEsol, with a U of 3.9 eV on Mn, without dispersion forces. Its volume there is 0.2% larger. Its gap on the k-mesh is then 1.86 eV. That gives a largest longitudinal e of 0.35 C/m² and d of 33.7 pC/N. That relaxation, and any run in PBEsol with phonons or Berry phases, count in this record's times, but not in its values.", "The remaining notes are on the crystal's structure and ground state.", "The spins lie 7.5 Å or more apart and hardly couple, so they would be paramagnetic at all but the lowest temperatures."]}, "run_times": {"this_property": ["r²SCAN+rVV10 finite-difference Γ-point phonons with their ground state (22 atoms, 36 k-points, spin-polarised): 21 min on 16 vCPUs (AMD EPYC).", "r²SCAN+rVV10 single point with Berry-phase polarisation, 22 runs (22 atoms, 36 k-points, spin-polarised): 27 to 59 s each on 16 vCPUs (AMD EPYC), summing to 17 min.", "HSE06 single point (22 atoms, 12 k-points, spin-polarised): 88 s on 16 vCPUs (AMD EPYC).", "HSE06 DFPT permittivity and Born charges with their ground state (22 atoms, 12 k-points, further k-points of its own for the field's response, spin-polarised): 28 min on 32 vCPUs (AMD EPYC).", "PBEsol+U single point (22 atoms, 3×3×3 k-mesh, spin-polarised): 46 s on 4 vCPUs (AMD EPYC).", "PBEsol+U relaxation, 2 runs (22 atoms, spin-polarised): 35 s (3×3×3 k-mesh, 6 steps) and 38 s (80 k-points, 2 steps) on 16 vCPUs (AMD EPYC).", "PBEsol+U single point with band energies, 2 runs (22 atoms, 80 k-points, spin-polarised): 34 s (bands at 5 k-points) and 60 s (bands at 33 k-points) on 16 vCPUs (AMD EPYC).", "PBEsol+U DFPT Γ-point phonons, permittivity and Born charges with their ground state (22 atoms, 36 k-points, further k-points of its own for the field's response, spin-polarised): 5.6 min on 16 vCPUs (AMD EPYC).", "PBEsol+U single point with Berry-phase polarisation, 3 runs (22 atoms, 36 k-points, spin-polarised): 73 to 78 s each on 4 vCPUs (AMD EPYC), summing to 3.8 min.", "PBEsol+U single point with Berry-phase polarisation, 2 runs (22 atoms, 36 k-points, spin-polarised): 29 to 32 s each on 16 vCPUs (AMD EPYC).", "Together these used 28 vCPU-hours."]}}